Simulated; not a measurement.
{"formula": "Ca2Ge", "space_group": "Fm-3m", "property": "point defect", "of": {"defect": "Ga on Ge's site"}, "method": {"name": "HSE06 supercell at one k-point, with the atoms held where r²SCAN left them after a search in PBEsol, and corrected for its size", "program": "VASP 6.6.1, with our DFT code for the band gap and the permittivities, and pydefect 0.10.1 for the correction"}, "notes": ["Each charge's spin was chosen at a k-point that splits degenerate levels, and in PBEsol unless another came close there, so a higher one may be the true one. Only the nearest neighbours are listed, so longer bonds may be left out."], "values": {"host_band_gap_eV": 1.03, "stable_charges": [1, 0, -1], "transition_levels": [{"charges": "+1/0", "above_valence_band_eV": 0.5, "below_conduction_band_eV": 0.53}, {"charges": "0/-1", "above_valence_band_eV": 0.87, "below_conduction_band_eV": 0.16}]}, "structure": {"cell": {"a": 7.172}, "sites": [["Ca", "8c", 0.25, 0.25, 0.25], ["Ge", "4a", 0, 0, 0]], "relaxed_in": "r²SCAN", "starting_structure": "a calculated one from the Materials Project"}, "ground_state": {"method": "r²SCAN", "program": "our DFT code", "energy_above_hull_meV_per_atom": 0, "magnetic_order": "none"}, "notes_on_the_results": {"notes": ["Charges from +3 to −1 were calculated, in a supercell of 48 atoms whose images lie 12.4 Å apart. There, at one mean-value k-point, away from Γ, VASP relaxed 15 defect structures with PBEsol, and then, with r²SCAN, the best at each charge that the defect held. A relaxation stops, often at its first step in the second functional, once it is predicted to gain under 4 meV more in the first or 8 meV in the second, and that gain is counted. One that runs out of steps may have up to 50 meV left. The size correction (after Kumagai and Oba) uses a static permittivity of 15.9.", "VASP then ran HSE06 on five of the defect's structures and on the perfect cell, with the atoms held. Those are the states that were stable in r²SCAN or might become so, and the hybrid hasn't tested any other charge. The valence-band top is the perfect cell's highest level, moved by r²SCAN's step from its k-point to the true top, and the gap of 1.0 eV is HSE06's by our DFT code.", "As the Fermi level rises through the gap, the defect's charge goes from +1 to 0, then −1. (+1/0) lies 0.50 eV above the valence-band top and 0.53 eV below the conduction-band bottom. (0/−1) lies 0.87 eV above the valence-band top and 0.16 eV below the conduction-band bottom.", "Counting from the valence-band top, the study from r²SCAN's energies, in the same gap, has (+1/0) at 0.53 eV; (0/−1) at 0.93 eV.", "At a charge of −1, it has 8 Ca at 3.10 Å, where Ge had 8 Ca at 3.11 Å. At a charge of 0, with one unpaired electron and 48% of the atoms' spin on one Ga, it has 8 Ca at 3.14 Å, where Ge had 8 Ca at 3.11 Å. At a charge of +1, with two unpaired electrons and 48% of the atoms' spin on one Ga, it has 8 Ca at 3.18 Å, where Ge had 8 Ca at 3.11 Å.", "The remaining notes are on the crystal's structure and ground state.", "At its size, the gap in r²SCAN is typically 20 to 40% too narrow, by our tests, and can be under half the real one."], "on_the_method": {"known_error": "Only two deep acceptors' levels were checked, which were 0.06 and 0.13 eV deeper than measured."}}, "run_times": {"this_property": ["Our DFT code, r²SCAN single point (3 atoms, 5×5×5 k-mesh): 4 s on 4 vCPUs (Intel Xeon).", "Our DFT code, HSE06 single point with band energies (3 atoms, 6×6×6 k-mesh, bands at 2 k-points): 12 s on 16 vCPUs (Intel Xeon).", "Our DFT code, r²SCAN single point with band energies (3 atoms, 6×6×6 k-mesh, bands at 4 k-points): 5 s on 4 vCPUs (Intel Xeon).", "Our DFT code, r²SCAN DFPT Γ-point phonons, permittivity and Born charges with their ground state (3 atoms, 6×6×6 k-mesh, further k-points of its own for the field's response): 25 s on 4 vCPUs (Intel Xeon).", "pydefect, finite-size charge corrections, 25 runs: 1 to 3 s each on 4 vCPUs, summing to 53 s.", "Its runs, timed or not, include those on the perfect crystal, and the semilocal search for the defect's structures."]}}